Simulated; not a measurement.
{"formula": "ReH2Cl6", "space_group": "C2/c", "property": "effective masses", "method": {"name": "r²SCAN+rVV10 without spin–orbit coupling or phonons, as the bare bands' conductivity masses, averaged over each edge's carriers at 300 K", "program": "The DFT code and BoltzTraP2 26.3.1"}, "notes": ["A carrier's mass is the harmonic mean over directions.", "The distance to the next band is the least at one k-point, among the states within 0.1 eV of the edge.", "The masses are averaged over magnetic domains.", "Spin–orbit coupling on its heavy atoms can change the masses markedly.", "The moments are held in their order, which a real crystal may have lost at 300 K. Another order, even of nearly the same energy, can halve or double a heavy mass.", "Values are capped at 50 mₑ. A heavier mass is only rough, and the interpolation's noise can make it far too light.", "The remaining notes are on the crystal's structure and ground state.", "Without a U, the gap in r²SCAN+rVV10 of a compound with moments on an open d shell can be several times too narrow.", "With spin–orbit coupling a gap in r²SCAN+rVV10 is usually too narrow, so it needn't be nearer the real one than the gap without.", "The magnetic orders were compared without spin–orbit coupling, which is strong on Re, and can change which is lowest.", "r²SCAN+rVV10 can choose the wrong magnetic order, or give one to a crystal that really has none."], "caution": "Some of these results are doubtful; see the notes after them.", "values": {"electron_mass_mₑ": "over 50", "electron_masses_by_direction_mₑ": {"at 23° from [10−1]": "over 50", "across that direction": "over 50"}, "electron_density_of_states_mass_mₑ": 18, "effective_density_of_conduction_states_at_300_K_per_cm3": 1.9e+21, "distance_to_the_next_conduction_band_of_its_spin_eV": 0.01, "hole_mass_mₑ": "over 50", "hole_masses_by_direction_mₑ": {"at 25° from [10−1]": 33, "along b": "over 50", "at 14° from [101]": "over 50"}, "hole_density_of_states_mass_mₑ": 15, "effective_density_of_valence_states_at_300_K_per_cm3": 1.4e+21, "distance_to_the_next_valence_band_of_its_spin_eV": 0.05}, "structure": {"cell": {"a": 12.301, "b": 10.832, "c": 5.979, "beta": 97.87}, "sites": [["Re", "4e", 0, 0.092, 0.25], ["H", "8f", 0.124, 0.4754, 0.7967], ["Cl", "8f", 0.1102, 0.0746, 0.6093], ["Cl", "8f", 0.1146, 0.2337, 0.1319], ["Cl", "8f", 0.1292, 0.4093, 0.6168]], "relaxed_in": "r²SCAN+rVV10", "starting_structure": "a calculated one from the Alexandria database"}, "ground_state": {"method": "r²SCAN+rVV10", "program": "dft", "energy_above_hull_meV_per_atom": 19, "magnetic_order": "antiferromagnetic"}, "notes_on_the_results": {"notes": ["Electrons: 69 mₑ at 23° from [10−1] and 120 across that direction, with a harmonic mean of 96. Their density-of-states mass, with all bands and valleys, is 17.9 mₑ. At the edge's own wavevector, the next band of its spin lies 0.04 eV higher. Among the states within 0.1 eV of the edge, that vertical distance falls to about 0.01 eV.", "Holes: 32.7 mₑ at 25° from [10−1], 75 along b and 190 at 14° from [101], with a harmonic mean of 61. Their density-of-states mass, with all bands and valleys, is 14.9 mₑ. At the edge's own wavevector, the next band of its spin lies 0.12 eV lower. Among the states within 0.1 eV of the edge, that vertical distance falls to about 0.05 eV.", "The gap of these bands, 1.54 eV, is well under HSE06's, 2.59, so their edges may be other states than the real ones, or have other shapes.", "The magnetic cell is twice as large as the crystal's primitive cell. That folds the bands, so the next band can be the same one, brought from another wavevector.", "The remaining notes are on the crystal's structure and ground state.", "In its magnetic order, a distortion strains the crystal by up to 0.3% and shifts atoms by up to 0.02 Å, which is averaged out in the structure that is given."], "on_the_method": {"known_error": "We have no test on magnets or on bands as narrow as its electrons' and holes', whose masses depend strongly on the functional, and whose real carriers often hop as small polarons."}}, "run_times": {"this_property": ["r²SCAN+rVV10 single point with band energies, 5 runs (36 atoms, 64 k-points, spin-polarised): from 25 s (bands at 36 k-points) to 3.2 min (bands at 320 k-points) on 16 vCPUs, summing to 6.7 min.", "BoltzTraP2, band interpolation and Boltzmann transport (36 atoms, 22 bands, 38 irreducible k-points): 4 s on 4 vCPUs (AMD EPYC).", "Together these used 1.8 vCPU-hours."]}}